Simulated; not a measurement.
{"property": "adsorption energy", "adsorbate": "HCl", "adsorbate_name": "hydrogen chloride", "adsorbate_formula": "HCl", "surface": "Ru(0001), with a full layer of H in fcc hollows", "series": ["Adsorption of the hydrides of Si, P, S and Cl on Ru(0001), with a full layer of H in fcc hollows, changing the element", "Adsorption of the hydrogen halides on Ru(0001), with a full layer of H in fcc hollows, changing the halogen", "Adsorption of chlorinating gases on Ru(0001), with a full layer of H in fcc hollows, changing the gas", "Adsorption of HCl on Ru(0001), changing how the surface is ended"], "definition": "The energy of the slab with one adsorbate, less those of the relaxed clean slab and the free adsorbate, so that a negative one means binding. It has no zero-point, thermal or spin–orbit term.", "method": "Plane-wave PAW DFT, with a dipole correction and Gaussian smearing of 0.2 eV, extrapolated to none. r²SCAN+rVV10 relaxed the slabs at a cutoff of 570 eV with a shifted 2×2 mesh, and their energies are single points with a shifted 3×3 mesh. rev-vdW-DF2 and vdW-DF2 each relaxed the lowest structure and its references again, with no search of its own (so a looser form may be lower in it) and with the slab scaled to its own lattice, at 510 eV (570 for vdW-DF2). The free adsorbate is in a box, at Γ with 0.01 eV of smearing. The DFT code's cutoffs are the middle of a smooth edge, and its single points have its search for lower electronic states. The slab's runs have no spin.", "slab": "The slab was cut from the bulk crystal, with 4 atomic layers. The lowest 2 are held at the bulk's places. Its cell has 64 Ru and 16 H, and one adsorbate on one side, which is 0.99 per nm².", "search": "The learned potential PET-MAD with D3 and another learned potential proposed poses from 208 starts and 24 further moves. DFT took a few steps in 10 trials, and went on to relax 4. The search was for the whole molecule, and didn't look for its reactions, whose products may lie much lower. Starts were put in contact, so a barrier may lie between the gas and a structure here.", "known_errors": "This sort of face wasn't checked against measurements. On others r²SCAN+rVV10 mostly bound small adsorbates too strongly, with mean errors of 23% for atoms, radicals and CO on bare metals, 31% for other molecules there and 41% on bare conducting compounds. Against the RPA on its own structures, on Cu, Ru, Mo and TiN, r²SCAN+rVV10 bound molecules more strongly by 0.42 eV on average (44%, in 38 cases), and atoms and radicals by 0.45 eV (12%, in 17). rev-vdW-DF2 did so by 21% and 13%. In 70 random cases, two searches that were at least as thorough as this one differed by over 0.05 eV in five (by up to 1.2 eV, or about 50%), and in a sixth only one of them found a minimum with the molecule whole. So a lower structure is missed in a few per cent or more. In 25 cases, 1.3 to 2 times the area moved the energy by 0.02 eV on average (1%), and 0.19 at most. On ten metallic faces two more held layers moved CO's and O's energies by 0.06 eV on average (2%), and by 0.13 at most.", "adsorption_energy_eV": {"r²SCAN+rVV10": -0.18, "rev-vdW-DF2": -0.16, "vdW-DF2": -0.15}, "agreement": "The 3 functionals agree on the sign. They span 0.03 eV, or 17% of r²SCAN+rVV10's value.", "in_r²SCAN+rVV10": {"geometry": {"about": "A bond here is a distance within 0.4 Å of the sum of two covalent radii, or 0.3 Å with H.", "binding": "No atom of it is within bonding distance of the surface, and it has no ordinary hydrogen bond.", "pair_that_comes_nearest_to_a_bond_ang": {"adsorbate H to surface Ru": 3.08}, "height_of_its_lowest_Cl_over_the_outermost_Ru_ang": 4.02, "its_most_changed_bonds_free_and_adsorbed_ang": {"Cl–H": [[1.278, 1.287]]}, "largest_move_in_the_slab_but_for_H_ang": {"Ru": 0.0}, "shortest_distance_to_its_periodic_images_ang": 10.65}, "parts_of_the_energy_eV": {"straining_the_slab": 0.0, "straining_the_adsorbate": 0.0, "joining_the_two_in_those_shapes": -0.18}, "rVV10's_term_within_the_whole_eV": -0.11, "bader_charges_e": {"net_on_the_adsorbate's_atoms": -0.03}, "dipole_of_the_free_adsorbate_debye": 1.12, "work_function_clean_and_covered_eV": [5.08, 5.5], "d_band_centre_of_the_clean_site_from_the_fermi_level_eV": {"Ru": -1.82}, "vibrations": {"about": "Harmonic and unscaled. The slab is fixed. Modes against the surface are rough, and those under 100 cm⁻¹ aren't listed.", "free_per_cm": [2974], "adsorbed_per_cm": [2844], "change_of_zero_point_energy_on_adsorption_eV": 0.01}, "structure": {"about": "In Å, from the slab's nearest atom, with z along the outward normal.", "cell_ang": [[10.788, 0.0, 0.0], [-5.394, 9.343, 0.0], [0.0, 0.0, 24.0]], "adsorbate": ["Cl 1.40 -0.80 2.99", "H 1.18 -0.81 1.72"], "nearest_atoms_of_the_slab": ["H 0.00 0.00 0.00", "H 1.35 -2.34 0.00", "H 2.71 0.01 0.00", "Ru 0.00 -1.56 -1.03", "Ru 1.35 0.78 -1.03", "Ru 2.70 -1.56 -1.03", "H -1.34 -2.33 0.01", "H 1.36 2.33 0.01", "H 4.05 -2.33 0.01", "Ru -1.35 0.78 -1.03"]}}, "as_the_other_functionals_relaxed_it": {"rev-vdW-DF2": {"lattice_longer_by_percent": 0.5, "distance_from_its_H_to_Ru_ang": 3.08}, "vdW-DF2": {"lattice_longer_by_percent": 3.6, "distance_from_its_H_to_H_ang": 2.13}}, "orbital_levels_from_the_vacuum_eV": {"about": "An empty level within 1.2 eV of the vacuum is left out.", "r²SCAN+rVV10": {"free_adsorbate": {"highest_filled": -8.34}}}, "runs_below": "They are those on the slab with its adsorbate, and any that ran out of memory. The references' had like inputs, and are left out with their warnings. The first steps were stopped after six on purpose, which the DFT code can call a failure.", "run_times": ["relaxations with a learned potential, and not DFT (82 atoms): 5 s on one shared H100.", "search for poses with the learned potential PET-MAD-S 1.6.0 and D3 (82 atoms): 478 s on 16 vCPUs (AMD EPYC).", "r²SCAN+rVV10 first steps from several poses in the DFT code, 3 runs (82 atoms): 394 to 774 s each on 8 vCPUs (AMD EPYC).", "r²SCAN+rVV10 relaxation, 3 runs (82 atoms): 73 to 287 s each on 8 vCPUs (AMD EPYC).", "r²SCAN+rVV10 forces at displaced structures, for vibrations, in the DFT code (82 atoms): 862 s on 8 vCPUs (AMD EPYC).", "r²SCAN+rVV10 single point, 3 runs (82 atoms): 401 to 565 s each on 8 vCPUs (AMD EPYC).", "rev-vdW-DF2 relaxation (82 atoms): 106 s on 8 vCPUs (AMD EPYC).", "rev-vdW-DF2 single point (82 atoms): 83 s on 8 vCPUs (AMD EPYC).", "vdW-DF2 relaxation (82 atoms): 350 s on 8 vCPUs (AMD EPYC).", "vdW-DF2 single point (82 atoms): 113 s on 8 vCPUs (AMD EPYC)."]}